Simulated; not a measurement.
{"formula": "C20H14O10Zn", "space_group": "P-1", "property": "Bader charges", "method": {"name": "r²SCAN+rVV10, with Bader's analysis of the density", "program": "our DFT code", "known_error": "In our tests on over 100 crystals, our DFT code's and VASP's mean charges of an element differed by 0.01 e in the median, and by about 0.3 e at most, in perchlorates, where our DFT code's match a calculation with all the electrons."}, "notes": ["Sites are numbered by element in the order of the structure's list, and are given only where an element's atoms differ by 0.05 e or more.", "A Bader charge is not an oxidation state: in a salt it's usually smaller, and in an alloy it also counts how the atoms share the space.", "Our own script averages the atoms' charges, and gives any maximum of the density on a bond between two like atoms of a non-metal or metalloid to those atoms.", "The remaining notes are on the crystal's structure and ground state.", "In a crystal of molecules, the gap in r²SCAN+rVV10 was typically 35 to 45% narrower than by G₀W₀ in our tests."], "structure": {"cell": {"a": 6.54, "b": 6.691, "c": 10.324, "alpha": 84.52, "beta": 89.52, "gamma": 66.65}, "sites": [["Zn", "1a", 0, 0, 0], ["H", "2i", 0.1312, 0.3079, 0.9283], ["H", "2i", 0.0873, 0.3116, 0.4592], ["H", "2i", 0.129, 0.5893, 0.0724], ["H", "2i", 0.1597, 0.3147, 0.6961], ["H", "2i", 0.156, 0.8059, 0.3794], ["H", "2i", 0.2258, 0.2928, 0.2323], ["H", "2i", 0.461, 0.7483, 0.225], ["C", "2i", 0.2197, 0.8127, 0.7597], ["C", "2i", 0.2502, 0.2892, 0.4963], ["C", "2i", 0.2914, 0.2903, 0.627], ["C", "2i", 0.3223, 0.7767, 0.4138], ["C", "2i", 0.3664, 0.7756, 0.5451], ["C", "2i", 0.3895, 0.2651, 0.2713], ["C", "2i", 0.4213, 0.258, 0.4074], ["C", "2i", 0.4397, 0.7647, 0.8117], ["C", "2i", 0.484, 0.7534, 0.9551], ["C", "2i", 0.4946, 0.7433, 0.3283], ["O", "2i", -0.0008, 0.2859, 0.8989], ["O", "2i", 0.0472, 0.8537, 0.8198], ["O", "2i", 0.1952, 0.811, 0.6282], ["O", "2i", 0.3245, 0.3732, 0.0017], ["O", "2i", 0.334, 0.8715, 0.0249]], "relaxed_in": "r²SCAN+rVV10", "starting_structure": "a measured one from the Crystallography Open Database"}, "values": {"mean_charges_e": {"Zn": 1.46, "H": 0.26, "C": 0.37, "O": -1.24}, "charges_of_unlike_sites_e": {"H1": 0.64, "H2": 0.08, "H3": 0.64, "H4": 0.09, "H5": 0.09, "H6": 0.13, "H7": 0.14, "C1": 1.5, "C2": -0.04, "C3": -0.04, "C4": 0.02, "C5": 0.45, "C6": -0.02, "C7": 0.04, "C8": 0.01, "C9": 1.78, "C10": -0.04, "O1": -1.26, "O2": -1.23, "O3": -1.17, "O4": -1.28, "O5": -1.26}, "mean_basin_volumes_Å3": {"Zn": 8.7, "H": 4.7, "C": 9.0, "O": 15.7}}, "ground_state": {"method": "r²SCAN+rVV10", "program": "our DFT code", "energy_above_hull_meV_per_atom": 190, "magnetic_order": "none"}, "run_times": {"this_property": ["Our DFT code, r²SCAN+rVV10 single point with Bader charges (45 atoms, 90 k-points): 51 s on 16 vCPUs (Intel Xeon)."]}}